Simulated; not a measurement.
{"molecule": "LaCl2I", "what": "How dichloroiodolanthanum ionises, takes up an electron and breaks into ions, in the gas", "formula": "Cl2ILa", "about": "Each species is calculated as one molecule in vacuum, in its lowest form found. Molecules are chosen to fill series, and some have never been made.", "series": ["The ions of MCl2I, in the gas", "The ions of LaCl2X, in the gas", "The ions of LaCl₃₋ₙIₙ, in the gas", "Ions by the loss of Cl from MCl2I, in the gas", "Ions by the loss of Cl from LaCl2X, in the gas", "Ions by the loss of I from MCl2I, in the gas", "Ions by the loss of X from LaCl2X, in the gas"], "method": {"program": "PySCF 2.15.1, with density fitting. Our own code converges most of its orbitals, by direct minimisation, moves the atoms, and does some of its sums in a faster order.", "structures": "Relaxed in ωB97X-D3(BJ) and def2-TZVP (def2-SVP on C and H past 12 atoms), with core potentials beyond Kr, and with diffuse s and p functions for an anion. Differences of its forces gave the harmonic vibrations. Hirshfeld's charges and spins rest on spherical, spin-restricted Hartree–Fock atoms in their ground configurations, with fractional fillings.", "search": "A neutral's shapes, conformers and spins were searched with the learned potential OrbMol-v2, and then with DFT. Each ion was relaxed in its likely spins, first in def2-SVP, from the neutral's structure, from forms that the potential proposed and, with up to 8 atoms, from stretched and bent ones. It's the lowest form that any start reached, even if its bonds changed. Other isomers weren't searched for, and may lie lower.", "energies": "Differences of single points on those structures, with all electrons and scalar relativity (X2C), in x2c-TZVPPall with diffuse s, p and d functions (on H, x2c-TZVPall with a diffuse s). Each electronic state is the lowest found in ωB97X-D3(BJ), and the other methods start from it. Open shells are unrestricted, and so is a singlet where that was found to lower it. The main method is ωB97M-V, whose VV10 term is added after convergence, and B2GP-PLYP is a double hybrid. Each species has the spin that is lowest in ωB97M-V, unless all three other functionals put another lower. PBE0, and r²SCAN more so, tend to spread a hole or an extra electron too widely, which makes such ions too stable. An anion counts only if it holds its electron, in ωB97M-V and at its own structure, since the energy of one that doesn't depends on the basis.", "CCSD(T)": "On BHandHLYP's determinant of the same state, in x2c-QZVPPall with diffuse s to f functions (on H, x2c-TZVPPall with diffuse s and p). The empty orbitals are cut to the natural ones with fillings over about 10⁻⁴, and MP2 adds the rest. The valence is correlated, with the outer core of groups 1 to 12 and the filled d shell of groups 13 and 14. It isn't extrapolated to a complete basis.", "shared_terms": "Every method's value includes the same spin–orbit shift, from two-component X2C with Boettger's screening, in a split-valence basis, with 30% exact and 70% non-collinear Slater exchange, whose spin part is scaled where a transition metal's spin would otherwise change. In tests that scaling itself lowered a state by up to 0.14 eV (2% of an ionisation energy), and which states had it isn't recorded. The shift can also miss much of a degenerate level's lowering, which matters most in small radicals of heavy metals. Adiabatic values and thresholds are for 0 K, with the same unscaled zero-point energies. Vertical ones have none. An affinity is positive where the anion lies below the neutral.", "neutrals_whose_search_was_refined_in_PBE0-D3(BJ)_in_dft": ["LaCl2I", "LaCl2"]}, "checks_against_measurements": ["On 24 measured vertical ionisation energies of transition metals' compounds (d⁰ and d¹⁰ halides and oxides, metallocenes and two carbonyls), ωB97M-V is off by a mean of 0.22 eV (2.3%), which passes the limit of 5% that was set beforehand, as do its trends. Its mean signed error is -0.7%, and its largest is 0.64 eV. Its differences between related molecules are 32% off, and 27 of the 30 that are clearly not zero have the right sign. The other methods' mean errors are PBE0-D3(BJ) 3.5% on 24, r²SCAN-D4 4.2% on 24, B2GP-PLYP-D3(BJ) 4.2% on 24, CCSD(T) 1.6% on 16.", "On 23 measured adiabatic ionisation energies of transition metals' compounds (small oxides, carbonyls, Cp compounds and three monofluorides), ωB97M-V is off by a mean of 0.22 eV (2.9%), which passes the limit of 5% that was set beforehand, as do its trends. It had no case like this one, so this counts as unchecked.", "On 36 measured adiabatic electron affinities of transition metals' compounds (mostly oxides and carbonyls, with only two halides), ωB97M-V is off by a mean of 0.20 eV (9.8%), which passes the limit of 12% that was set beforehand, as do its trends. It had no case like this one, so this counts as unchecked.", "On 14 measured vertical detachment energies (two thirds of them of metal halides' closed-shell anions), ωB97M-V is off by a mean of 0.13 eV (2.7%), but that is too few to judge. It gave no value for 1 more. Its mean signed error is -2.0%, and its largest is 0.22 eV. Its differences between related molecules are 17% off, and 5 of the 5 that are clearly not zero have the right sign. The other methods' mean errors are PBE0-D3(BJ) 11.1% on 14, r²SCAN-D4 15.0% on 14, B2GP-PLYP-D3(BJ) 5.4% on 14, CCSD(T) 1.2% on 14.", "On 16 measured thresholds of dissociative ionisation (of halomethanes, three hydrides and three carbonyls), ωB97M-V is off by a mean of 0.25 eV (2.1%), which passes the limit of 3% that was set beforehand, as do its trends. It had no case like this one, so this counts as unchecked.", "Vertical affinities and the other thresholds have no check of their own."], "check_of_the_search": "120 of these molecules, of up to 25 atoms, were drawn at random and calculated again from other starts, with twice the search. Of 63 main-group ones, 59 kept their ionisation energies and adiabatic affinity within 0.05 eV (about 0.5% of an ionisation energy), and in 1 a value changed by over 0.2 eV or only one search found the ion. Of 57 with a transition metal, 54 kept their ionisation energies and adiabatic affinity within 0.05 eV (about 0.5% of an ionisation energy), and in none a value changed by over 0.2 eV or only one search found the ion.", "check_in_a_second_code": "Psi4 1.11 repeated ωB97M-V's single points for 56 small molecules drawn at random, from its own first guess and with no search for the electronic state. Of 99 adiabatic ionisation energies and affinities, 88 agree within 0.02 eV (about 0.2% of an ionisation energy, or 1% of an affinity), and 9 differ by over 0.1 eV. In 8 of those Psi4's total energies are the higher, as they would be if it stopped in a higher state. The median difference is 0.3 meV. ", "doubts": ["ωB97X-D3(BJ)'s bonds from iodine to heavy atoms are often 1 to 2% shorter than PBE0-D3(BJ)'s, and probably too short and stiff. We estimate that this lowers every method's vertical affinity and detachment energy by about 0.05 eV for each iodine, and by up to 0.3 eV (10 to 17%) in SnI4.", "Some of these results are doubtful; see the notes after them."], "ionisation": {"vertical_ionisation_energy": {"eV": {"ωB97M-V": 9.65, "PBE0-D3(BJ)": 9.6, "r²SCAN-D4": 9.46, "B2GP-PLYP-D3(BJ)": 9.65, "CCSD(T)": 9.69}, "agreement": "They agree on its sign, and span 0.23 eV (2% of ωB97M-V's).", "of_which_eV": {"spin–orbit": -0.24}}, "adiabatic_ionisation_energy": {"eV": {"ωB97M-V": 9.07, "PBE0-D3(BJ)": 8.99, "r²SCAN-D4": 8.94, "B2GP-PLYP-D3(BJ)": 9.08, "CCSD(T)": 9.15}, "agreement": "They agree on its sign, and span 0.21 eV (2% of ωB97M-V's).", "of_which_eV": {"zero-point": 0.01, "spin–orbit": -0.1}}, "the_ion's_relaxation_from_the_neutral's_structure_in_ωB97M-V_eV": -0.73, "the_orbital_that_is_emptied_in_ωB97M-V": {"percent_on": {"I 5p": 91, "La 5d": 4}, "rms_radius_Å": 1.7, "without_that_electron_it_is_a": "doublet"}}, "attachment": {"vertical_electron_affinity": {"eV": {"ωB97M-V": 1.39, "PBE0-D3(BJ)": 1.5, "r²SCAN-D4": 1.53, "B2GP-PLYP-D3(BJ)": 1.48, "CCSD(T)": 1.52}, "agreement": "They agree on its sign, and span 0.14 eV (10% of ωB97M-V's).", "of_which_eV": {"spin–orbit": 0.0}}, "adiabatic_electron_affinity": {"eV": {"ωB97M-V": 1.57, "PBE0-D3(BJ)": 1.64, "r²SCAN-D4": 1.69, "B2GP-PLYP-D3(BJ)": 1.64, "CCSD(T)": 1.69}, "agreement": "They agree on its sign, and span 0.12 eV (8% of ωB97M-V's).", "of_which_eV": {"zero-point": 0.01, "spin–orbit": 0.01}}, "anion's_vertical_detachment_energy": {"eV": {"ωB97M-V": 1.61, "PBE0-D3(BJ)": 1.72, "r²SCAN-D4": 1.74, "B2GP-PLYP-D3(BJ)": 1.69, "CCSD(T)": 1.72}, "agreement": "They agree on its sign, and span 0.13 eV (8% of ωB97M-V's).", "of_which_eV": {"spin–orbit": 0.0}}, "the_ion's_relaxation_from_the_neutral's_structure_in_ωB97M-V_eV": -0.16, "the_extra_electron's_orbital_in_the_relaxed_anion_in_ωB97M-V": {"percent_on": {"La 5d": 56, "La 6s": 39, "beyond the free atoms' filled and partly filled shells": 5}, "rms_radius_Å": 2.3, "without_that_electron_it_is_a": "singlet"}}, "breaking": {"a_threshold_is": "The least energy that an electron has to bring, for two parts at rest in their lowest forms. An ion can appear later than that, since no barrier or rate of breaking is calculated, and attachment happens only at the molecule's resonances, which aren't calculated either. A negative threshold means that the step gives out energy. To break a bond into neutrals or an ion pair, an electron usually has to excite the molecule first, which can take several eV more than the energy given. Only the breaks that are listed were calculated, and another, such as one within a ligand or the loss of H2 or HX, may need less.", "breaks": [{"parts": [{"species": "LaClI", "name": "chloroiodolanthanum", "spins": {"LaClI": "doublet", "LaClI⁺": "singlet", "LaClI⁻": "singlet"}, "in_ωB97M-V_eV": {"adiabatic ionisation energy": 5.9, "adiabatic electron affinity": 1.41}}, {"species": "Cl", "name": "chlorine atom", "spins": {"Cl": "doublet", "Cl⁺": "triplet", "Cl⁻": "singlet"}, "in_ωB97M-V_eV": {"adiabatic ionisation energy": 12.99, "adiabatic electron affinity": 3.59}}], "thresholds": [{"bond dissociation energy at 0 K": "LaCl2I → LaClI + Cl", "eV": {"ωB97M-V": 5.39, "PBE0-D3(BJ)": 5.22, "r²SCAN-D4": 5.25, "B2GP-PLYP-D3(BJ)": 5.17, "CCSD(T)": 5.27}, "agreement": "They agree on its sign, and span 0.22 eV (4% of ωB97M-V's).", "of_which_eV": {"zero-point": -0.02, "spin–orbit": -0.07}}, {"dissociative ionisation": "e⁻ + LaCl2I → LaClI⁺ + Cl + 2 e⁻", "eV": {"ωB97M-V": 11.29, "PBE0-D3(BJ)": 11.17, "r²SCAN-D4": 11.2, "B2GP-PLYP-D3(BJ)": 11.12, "CCSD(T)": 11.23}, "agreement": "They agree on its sign, and span 0.17 eV (2% of ωB97M-V's).", "of_which_eV": {"zero-point": -0.02, "spin–orbit": -0.06}, "dissociation_energy_of_LaCl2I⁺_into_these_in_ωB97M-V_eV": 2.22}, {"dissociative ionisation": "e⁻ + LaCl2I → LaClI + Cl⁺ + 2 e⁻", "eV": {"ωB97M-V": 18.37, "PBE0-D3(BJ)": 18.19, "r²SCAN-D4": 18.28, "B2GP-PLYP-D3(BJ)": 18.06, "CCSD(T)": 18.17}, "agreement": "They agree on its sign, and span 0.31 eV (2% of ωB97M-V's).", "of_which_eV": {"zero-point": -0.02, "spin–orbit": -0.05}, "dissociation_energy_of_LaCl2I⁺_into_these_in_ωB97M-V_eV": 9.3}, {"dissociative attachment": "e⁻ + LaCl2I → LaClI⁻ + Cl", "eV": {"ωB97M-V": 3.98, "PBE0-D3(BJ)": 4.02, "r²SCAN-D4": 3.95, "B2GP-PLYP-D3(BJ)": 3.82, "CCSD(T)": 3.72}, "agreement": "They agree on its sign, and span 0.30 eV (8% of ωB97M-V's).", "of_which_eV": {"zero-point": -0.03, "spin–orbit": -0.07}, "dissociation_energy_of_LaCl2I⁻_into_these_in_ωB97M-V_eV": 5.55}, {"dissociative attachment": "e⁻ + LaCl2I → LaClI + Cl⁻", "eV": {"ωB97M-V": 1.8, "PBE0-D3(BJ)": 1.7, "r²SCAN-D4": 1.68, "B2GP-PLYP-D3(BJ)": 1.66, "CCSD(T)": 1.75}, "agreement": "They agree on its sign, and span 0.14 eV (8% of ωB97M-V's).", "of_which_eV": {"zero-point": -0.02, "spin–orbit": -0.03}, "dissociation_energy_of_LaCl2I⁻_into_these_in_ωB97M-V_eV": 3.37}, {"ion pair": "e⁻ + LaCl2I → LaClI⁺ + Cl⁻ + e⁻", "eV": {"ωB97M-V": 7.7, "PBE0-D3(BJ)": 7.65, "r²SCAN-D4": 7.63, "B2GP-PLYP-D3(BJ)": 7.61, "CCSD(T)": 7.71}, "agreement": "They agree on its sign, and span 0.10 eV (1% of ωB97M-V's).", "of_which_eV": {"zero-point": -0.02, "spin–orbit": -0.02}}]}, {"parts": [{"species": "LaCl2", "name": "lanthanum dichloride", "spins": {"LaCl2": "doublet", "LaCl2⁺": "singlet", "LaCl2⁻": "singlet"}, "in_ωB97M-V_eV": {"adiabatic ionisation energy": 5.86, "adiabatic electron affinity": 1.28}}, {"species": "I", "name": "iodine atom", "spins": {"I": "doublet", "I⁺": "triplet", "I⁻": "singlet"}, "in_ωB97M-V_eV": {"adiabatic ionisation energy": 10.32, "adiabatic electron affinity": 2.92}}], "thresholds": [{"bond dissociation energy at 0 K": "LaCl2I → LaCl2 + I", "eV": {"ωB97M-V": 3.86, "PBE0-D3(BJ)": 3.84, "r²SCAN-D4": 3.82, "B2GP-PLYP-D3(BJ)": 3.92, "CCSD(T)": 3.81}, "agreement": "They agree on its sign, and span 0.11 eV (3% of ωB97M-V's).", "of_which_eV": {"zero-point": -0.01, "spin–orbit": -0.31}}, {"dissociative ionisation": "e⁻ + LaCl2I → LaCl2⁺ + I + 2 e⁻", "eV": {"ωB97M-V": 9.72, "PBE0-D3(BJ)": 9.77, "r²SCAN-D4": 9.75, "B2GP-PLYP-D3(BJ)": 9.87, "CCSD(T)": 9.75}, "agreement": "They agree on its sign, and span 0.15 eV (2% of ωB97M-V's).", "of_which_eV": {"zero-point": -0.01, "spin–orbit": -0.31}, "dissociation_energy_of_LaCl2I⁺_into_these_in_ωB97M-V_eV": 0.64}, {"dissociative ionisation": "e⁻ + LaCl2I → LaCl2 + I⁺ + 2 e⁻", "eV": {"ωB97M-V": 14.18, "PBE0-D3(BJ)": 14.2, "r²SCAN-D4": 14.2, "B2GP-PLYP-D3(BJ)": 14.18, "CCSD(T)": 14.07}, "agreement": "They agree on its sign, and span 0.13 eV (1% of ωB97M-V's).", "of_which_eV": {"zero-point": -0.01, "spin–orbit": -0.52}, "dissociation_energy_of_LaCl2I⁺_into_these_in_ωB97M-V_eV": 5.11}, {"dissociative attachment": "e⁻ + LaCl2I → LaCl2⁻ + I", "eV": {"ωB97M-V": 2.58, "PBE0-D3(BJ)": 2.72, "r²SCAN-D4": 2.63, "B2GP-PLYP-D3(BJ)": 2.65, "CCSD(T)": 2.36}, "agreement": "They agree on its sign, and span 0.36 eV (14% of ωB97M-V's).", "of_which_eV": {"zero-point": -0.02, "spin–orbit": -0.32}, "dissociation_energy_of_LaCl2I⁻_into_these_in_ωB97M-V_eV": 4.14}, {"dissociative attachment": "e⁻ + LaCl2I → LaCl2 + I⁻", "eV": {"ωB97M-V": 0.94, "PBE0-D3(BJ)": 0.87, "r²SCAN-D4": 0.81, "B2GP-PLYP-D3(BJ)": 1.0, "CCSD(T)": 0.87}, "agreement": "They agree on its sign, and span 0.19 eV (20% of ωB97M-V's).", "of_which_eV": {"zero-point": -0.01, "spin–orbit": 0.0}, "dissociation_energy_of_LaCl2I⁻_into_these_in_ωB97M-V_eV": 2.5}, {"ion pair": "e⁻ + LaCl2I → LaCl2⁺ + I⁻ + e⁻", "eV": {"ωB97M-V": 6.79, "PBE0-D3(BJ)": 6.81, "r²SCAN-D4": 6.75, "B2GP-PLYP-D3(BJ)": 6.96, "CCSD(T)": 6.81}, "agreement": "They agree on its sign, and span 0.21 eV (3% of ωB97M-V's).", "of_which_eV": {"zero-point": -0.01, "spin–orbit": 0.0}}]}], "notes": ["In ωB97M-V the lowest dissociative ionisation here is e⁻ + LaCl2I → LaCl2⁺ + I + 2 e⁻, at 9.72 eV. It's the lowest in the other methods too.", "In ωB97M-V the lowest dissociative attachment here is e⁻ + LaCl2I → LaCl2 + I⁻, at 0.94 eV. It's the lowest in the other methods too."]}, "structures": [{"species": "LaCl2I", "spin": "singlet", "in_ωB97X-D3(BJ)": {"parts": [{"part": "La", "count": 1, "Hirshfeld_charge_e": 0.9}, {"part": "Cl", "count": 2, "distances_Å": {"La–Cl": 2.59}, "Hirshfeld_charge_e": -0.32}, {"part": "I", "count": 1, "distances_Å": {"La–I": 2.918}, "Hirshfeld_charge_e": -0.26}], "angles_degrees": {"Cl–La–Cl": [119], "Cl–La–I": [119, 120]}, "zero_point_energy_eV": 0.061, "harmonic_wavenumbers_cm⁻¹": "8i 48 62 199 333 347", "atoms_Å": "La 0.000 0.000 0.000; Cl 0.522 1.541 -2.015; Cl 1.717 -0.195 1.927; I -2.687 -1.079 0.362"}}, {"species": "LaCl2I⁺", "spin": "doublet", "⟨S²⟩_in_ωB97M-V": 0.76, "starts_relaxed": {"by the learned potential": 20, "by DFT": 8}, "in_ωB97X-D3(BJ)": {"parts": [{"part": "La", "count": 1, "Hirshfeld_charge_e": 1.12, "Hirshfeld_spin": 0.01}, {"part": "Cl", "count": 1, "distances_Å": {"La–Cl": 2.59}, "Hirshfeld_charge_e": -0.14, "Hirshfeld_spin": 0.24}, {"part": "Cl", "count": 1, "distances_Å": {"La–Cl": 2.5}, "Hirshfeld_charge_e": -0.21, "Hirshfeld_spin": 0.0}, {"part": "I", "count": 1, "distances_Å": {"La–I": 3.019}, "Hirshfeld_charge_e": 0.23, "Hirshfeld_spin": 0.75}], "angles_degrees": {"Cl–La–Cl": [111], "Cl–La–I": [64, 107]}, "zero_point_energy_eV": 0.069, "harmonic_wavenumbers_cm⁻¹": "38 68 124 162 336 387", "atoms_Å": "La 0.000 0.000 0.000; Cl -1.848 1.814 0.022; Cl 0.707 -0.582 2.326; I -2.838 -0.980 -0.315"}}, {"species": "LaCl2I⁻", "spin": "doublet", "⟨S²⟩_in_ωB97M-V": 0.75, "starts_relaxed": {"by the learned potential": 20, "by DFT": 8}, "in_ωB97X-D3(BJ)": {"parts": [{"part": "La", "count": 1, "Hirshfeld_charge_e": 0.26, "Hirshfeld_spin": 0.94}, {"part": "Cl", "count": 2, "distances_Å": {"La–Cl": 2.675}, "Hirshfeld_charge_e": -0.42, "Hirshfeld_spin": 0.02}, {"part": "I", "count": 1, "distances_Å": {"La–I": 3.008}, "Hirshfeld_charge_e": -0.41, "Hirshfeld_spin": 0.03}], "angles_degrees": {"Cl–La–Cl": [119], "Cl–La–I": [120, 121]}, "zero_point_energy_eV": 0.052, "harmonic_wavenumbers_cm⁻¹": "8i 45 59 163 278 290", "atoms_Å": "La 0.000 0.000 0.000; Cl -2.566 -0.009 -0.757; Cl 0.613 0.728 2.497; I 2.196 -0.437 -2.008"}}], "notes_on_the_results": {"doubts": ["The spin–orbit shift, which is only rough for a transition metal's ions, is 0.52 eV for e⁻ + LaCl2I → LaCl2 + I⁺ + 2 e⁻ (and over 0.3 eV for 3 more thresholds)."]}, "run_times": ["ωB97X-D3(BJ) relaxations of a neutral species, with its vibrations, and its single points in four functionals and with spin–orbit coupling, and its ions at that structure, its Hartree–Fock orbitals and its dipole in small fields, in PySCF (4 atoms): 549 s on 8 vCPUs (AMD EPYC).", "CCSD(T) in a quadruple-zeta basis, in PySCF, 12 runs (3 to 4 atoms): 60 to 1,183 s each on 8 vCPUs (AMD EPYC, Intel Xeon).", "search over the ions' shapes, conformers and spins, with the learned potential OrbMol-v2, 3 runs (3 to 4 atoms): 16 to 22 s each on 4 vCPUs (AMD EPYC).", "ωB97X-D3(BJ) relaxations of a cation, with its vibrations, and its single points in four functionals and with spin–orbit coupling, in PySCF (4 atoms): 612 s on 8 vCPUs (AMD EPYC).", "ωB97X-D3(BJ) relaxations of an anion, with its vibrations, and its single points in four functionals and with spin–orbit coupling, in PySCF (4 atoms): 347 s on 8 vCPUs (AMD EPYC).", "search over shapes, conformers and spins, with the learned potential OrbMol-v2 (3 atoms): 11 s on 4 vCPUs (AMD EPYC).", "ωB97X-D3(BJ) relaxations of a neutral species, with its vibrations, and its single points in four functionals and with spin–orbit coupling, and its ions at that structure, its Hartree–Fock orbitals and its dipole in small fields, in PySCF, 4 runs (1 to 3 atoms): 20 to 851 s each on 4 vCPUs (AMD EPYC).", "ωB97X-D3(BJ) relaxations of a cation, with its vibrations, and its single points in four functionals and with spin–orbit coupling, in PySCF, 4 runs (1 to 3 atoms): 14 to 368 s each on 4 vCPUs (AMD EPYC).", "ωB97X-D3(BJ) relaxations of an anion, with its vibrations, and its single points in four functionals and with spin–orbit coupling, in PySCF, 4 runs (1 to 3 atoms): 13 to 800 s each on 4 vCPUs (AMD EPYC).", "CCSD(T) in a quadruple-zeta basis, in PySCF, 6 runs (1 atoms): 6 to 45 s each on 4 vCPUs (AMD EPYC)."]}